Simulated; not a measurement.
{"formula": "SrBi2O4", "space_group": "R-3m", "property": "electronic permittivity and Born charges", "method": {"name": "HSE06 perturbation theory, with the ions held, on the structure from r²SCAN+rVV10", "program": "dft", "known_error": "In our tests of HSE06 on 19 crystals without moments, the electronic permittivity was typically 2% from the measured one, and at worst 35% too low."}, "notes": ["The indices and the reflectance, at normal incidence, hold well below the gap and above the vibrations, and the polarisability is by Clausius and Mossotti's relation. A single permittivity is a mean over directions, and the single index and the reflectance follow from the mean electronic permittivity. The principal indices are listed lowest first, and the birefringence is their spread.", "Tensors have x along a and y in the plane of a and b, and a Born tensor is that of the atom at its site's listed position, with a row for each direction of the field. An element's sites are numbered in the structure's order.", "The structure's stability wasn't tested in HSE06.", "The values leave out spin–orbit coupling.", "The remaining notes are on the crystal's structure and ground state.", "Without spin–orbit coupling, a wide gap in r²SCAN+rVV10 of an oxide of Bi is typically within about 10% of the measured edge of absorption."], "structure": {"cell": {"a": 3.966, "c": 29.43}, "sites": [["Sr", "3a", 0, 0, 0], ["Bi", "6c", 0, 0, 0.2275], ["O", "6c", 0, 0, 0.1041], ["O", "6c", 0, 0, 0.2957]], "relaxed_in": "r²SCAN+rVV10", "starting_structure": "a calculated one from the Alexandria database"}, "values": {"electronic_permittivity": 4.28, "refractive_index": 2.07, "principal_refractive_indices": [1.928, 2.135, 2.135], "birefringence": 0.207, "reflectance_below_the_gap": 0.121, "electronic_polarisability_Å3_per_formula_unit": 16.7, "electronic_permittivity_tensor": [[4.56, 0, 0], [0, 4.56, 0], [0, 0, 3.72]], "born_charges_e": [{"site": "Sr", "mean": 2.5, "tensor": [[2.4, 0, 0], [0, 2.4, 0], [0, 0, 2.7]]}, {"site": "Bi", "mean": 3.2, "tensor": [[3.5, 0, 0], [0, 3.5, 0], [0, 0, 2.59]]}, {"site": "O1", "mean": -2.52, "tensor": [[-3.21, 0, 0], [0, -3.21, 0], [0, 0, -1.13]]}, {"site": "O2", "mean": -1.93, "tensor": [[-1.49, 0, 0], [0, -1.49, 0], [0, 0, -2.8]]}]}, "ground_state": {"method": "r²SCAN+rVV10", "program": "dft", "energy_above_hull_meV_per_atom": 72, "magnetic_order": "none"}, "notes_on_the_results": {"notes": ["The remaining notes are on the crystal's structure and ground state.", "The crystal lies 72 meV per atom above another structure of this formula, one from the Materials Project in space group C2/m."]}, "run_times": {"this_property": ["HSE06 single point (7 atoms, 49 k-points): 6 s on 16 vCPUs (AMD EPYC).", "HSE06 DFPT permittivity and Born charges with their ground state (7 atoms, 49 k-points, further k-points of its own for the field's response): 29 s on 16 vCPUs (AMD EPYC).", "Together these used 9.3 vCPU-minutes."]}}